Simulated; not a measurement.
{"formula": "Sc5RuAl4", "space_group": "P4/mmm", "property": "surface energy and work function", "of": {"face": "(1 0 1)", "termination": "ScAl, with ScAl at 0.67 Å and ScRu at 1.32 Å beneath it as cut"}, "method": {"name": "r²SCAN on a slab", "program": "dft"}, "notes": ["The cut breaks 28.0 Sc–Al (2.91 to 2.92 Å), 10.5 Sc–Sc (2.98 to 3.32 Å) and 7.0 Sc–Ru (2.78 Å) bonds per nm², for the two new faces together.", "The slab is bare and stoichiometric. A learned potential (PET-OMat) chose its cut and starting positions, from which r²SCAN relaxed it."], "caution": "Some of these results are doubtful; see the notes after them.", "values": {"surface_energy_J_per_m2": null, "work_function_eV": null}, "structure": {"cell": {"a": 3.321, "c": 16.874}, "sites": [["Sc", "1a", 0, 0, 0], ["Sc", "2g", 0, 0, 0.2061], ["Sc", "2g", 0, 0, 0.4117], ["Ru", "1d", 0.5, 0.5, 0.5], ["Al", "2h", 0.5, 0.5, 0.103], ["Al", "2h", 0.5, 0.5, 0.3094]], "relaxed_in": "r²SCAN", "starting_structure": "a calculated one from the Alexandria database", "slab": {"atoms": 40, "thickness_A": 13.0, "surface_cell": {"a": 3.32, "b": 17.2, "gamma": 90.0}}}, "ground_state": {"method": "r²SCAN", "program": "dft", "energy_above_hull_meV_per_atom": 6, "magnetic_order": "none"}, "notes_on_the_results": {"notes": ["More than 3.5 Å below the face, neighbouring atoms move 0.6 Å against each other as the slab relaxes, so it may no longer be a piece of this crystal. So its figures are unreliable, and none is given as a value."], "on_the_method": {"known_error": "None applies, since it gives no value."}}, "run_times": {"this_property": ["The learned potential PET-OMat, first guess at the structure, which DFT may not use (10 atoms): 12 s on 4 vCPUs (AMD EPYC).", "The learned potential PET-OMat, screening and relaxations of candidate slabs, 3 runs (at most 112 atoms): from 30 s (1 face) to 4.5 min (15 faces) on 16 vCPUs (AMD EPYC), summing to 5.9 min.", "r²SCAN relaxation in a fixed cell, 4 runs (cell with vacuum): from 6 s (10 atoms, 121 k-points, 4 steps) to 3.0 min (40 atoms, 33 k-points, 6 steps) on 16 vCPUs (Intel Xeon), summing to 5.8 min.", "r²SCAN single point (10 atoms, 289 k-points, cell with vacuum): 43 s on 4 vCPUs (Intel Xeon).", "r²SCAN single point, 6 runs: from 11 s (10 atoms, 1,156 k-points) to 86 s (40 atoms, 68 k-points, cell with vacuum) on 16 vCPUs, summing to 4.4 min.", "Together these used 4.4 vCPU-hours.", "These runs were for 4 cuts of its faces together."]}}